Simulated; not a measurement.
{"formula": "Ca5P3F", "space_group": "P6_3/mcm", "property": "dielectric response", "method": {"name": "r²SCAN perturbation theory, at 0 K", "program": "dft", "known_error": "In our tests against measurements, in r²SCAN, electronic permittivities of main-group and closed-shell compounds were typically 4% too high (65 crystals)."}, "notes": ["In our tests on crystals that have gaps under 1.5 eV and no Pb or Bi, the electronic permittivity was up to 40% off.", "The indices and the reflectance, at normal incidence, hold well below the gap and above the vibrations, and the polarisability is by Clausius and Mossotti's relation. A single permittivity is a mean over directions, and the single index and the reflectance follow from the mean electronic permittivity. The principal indices are listed lowest first, and the birefringence is their spread.", "Tensors have x along a and y in the plane of a and b, and a Born tensor is that of the atom at its site's listed position, with a row for each direction of the field. An element's sites are numbered in the structure's order.", "The listed frequencies are harmonic, at Γ and transverse, with each degenerate set given once, and a negative one is imaginary. Stability away from Γ wasn't calculated."], "caution": "Some of these results are doubtful; see the notes after them.", "values": {"static_permittivity": null, "electronic_permittivity": 7.47, "ionic_permittivity": null, "refractive_index": 2.73, "principal_refractive_indices": [2.674, 2.674, 2.847], "birefringence": 0.173, "reflectance_below_the_gap": 0.216, "electronic_polarisability_Å3_per_formula_unit": 31.2, "static_permittivity_tensor": null, "electronic_permittivity_tensor": [[7.15, 0, 0], [0, 7.15, 0], [0, 0, 8.11]], "born_charges_e": [{"site": "Ca1", "mean": 2.21, "tensor": [[2.3, 0, 0], [0, 2.3, 0], [0, 0, 2.02]]}, {"site": "Ca2", "mean": 2.29, "tensor": [[2.06, 0, 0], [0, 2.73, 0], [0, 0, 2.09]]}, {"site": "P", "mean": -3.14, "tensor": [[-2.79, 0, 0], [0, -3.73, 0], [0, 0, -2.91]]}, {"site": "F", "mean": -1.87, "tensor": [[-2.01, 0, 0], [0, -2.01, 0], [0, 0, -1.58]]}], "infrared_active_frequencies_cm-1": [9, 77, 152, 185, 187, 225, 275, 294], "permittivity_that_each_adds": null, "other_optical_frequencies_cm-1": [-31, 79, 99, 115, 136, 151, 151, 157, 162, 164, 173, 211, 211, 218, 231, 234, 243, 244, 244, 248, 251, 274, 284, 293, 293, 309], "highest_polar_longitudinal_frequency_cm-1": 370}, "structure": {"cell": {"a": 8.237, "c": 6.509}, "sites": [["Ca", "4d", "1/3", "2/3", 0], ["Ca", "6g", 0.2468, 0, 0.25], ["P", "6g", 0.6086, 0, 0.25], ["F", "2b", 0, 0, 0]], "relaxed_in": "r²SCAN", "starting_structure": "a calculated one from the Open Quantum Materials Database"}, "ground_state": {"method": "r²SCAN", "program": "dft", "energy_above_hull_meV_per_atom": 0, "magnetic_order": "none"}, "notes_on_the_results": {"notes": ["The least direct gap is only 1.04 eV in r²SCAN, whose gaps are usually too narrow, so the electronic permittivity and the figures that grow with it may be too large. In our tests r²SCAN's ε∞ was 7% above measurement in GaAs, but 29% in Cu₂O, whose band edge has d states.", "The static permittivity is too unsure to count as a result. A vibration at Γ is imaginary, at 31i cm⁻¹, so in r²SCAN the crystal would distort, unless zero-point motion or heat holds it. The ions' response holds only at a minimum. Moving the atoms along the vibration at 31i cm⁻¹ would lower the space group to C2/c or C2/m, or further, depending on how its components are combined. As calculated, the static permittivity would be 18.0 in the plane of a and b and 2741 along c, with a mean of 926.", "The lowest optical vibration's kinetic energy is 95% Ca, and the highest one's 52% Ca and 48% P.", "By site, the lowest vibration's kinetic energy is 80% Ca2 and 15% Ca1.", "The structure's symmetry forbids piezoelectricity.", "The remaining notes are on the crystal's structure and ground state.", "At its size, the gap in r²SCAN is typically 20 to 40% too narrow, by our tests, and can be under half the real one."]}, "run_times": {"this_property": ["r²SCAN DFPT Γ-point phonons, permittivity and Born charges with their ground state (18 atoms, 80 k-points, 252-point k-mesh for the density and further k-points of its own for the field's response): 54 s on 16 vCPUs (AMD EPYC).", "r²SCAN DFPT Γ-point phonons with their ground state (18 atoms, 288 k-points): 3.5 min on 16 vCPUs (Intel Xeon).", "Together these used 70 vCPU-minutes."]}}